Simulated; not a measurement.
{"formula": "Sr3ZrF10", "space_group": "Cmcm", "property": "band gap under pressure", "method": {"name": "r²SCAN, from cells of slightly less and more volume with the shape and atoms relaxed, at 0 K", "program": "dft", "known_error": "In our tests of r²SCAN on nine mostly stiff crystals without moments, the gap's dE/d ln V was on average 1.0 eV from the measured one and its dE/dP 7 meV per GPa, though a soft crystal's error per GPa can be many times that."}, "notes": ["The remaining notes are on the crystal's structure and ground state.", "The gap of a halide in r²SCAN is typically 25 to 35% too narrow, by our tests."], "caution": "Some of these results are doubtful; see the notes after them.", "values": {"gap_slope_with_pressure_meV_per_GPa": 2.8, "gap_slope_with_log_volume_eV": -0.21, "least_direct_gap_slope_with_log_volume_eV": -0.21, "hydrostatic_bulk_modulus_GPa": 76.0}, "structure": {"cell": {"a": 10.435, "b": 12.661, "c": 5.857}, "sites": [["Sr", "4c", 0, 0.1083, 0.25], ["Sr", "8g", 0.2162, 0.3911, 0.25], ["Zr", "4c", 0, 0.6822, 0.25], ["F", "8e", 0.1367, 0, 0], ["F", "8f", 0, 0.3989, 0.0486], ["F", "8g", 0.1693, 0.5924, 0.25], ["F", "16h", 0.1222, 0.2248, 0.5304]], "relaxed_in": "r²SCAN", "starting_structure": "a guess, made by putting other elements into another crystal's structure, and relaxing or resizing it with learned potentials"}, "ground_state": {"method": "r²SCAN", "program": "dft", "energy_above_hull_meV_per_atom": 2, "band_gap_eV": 6.65, "magnetic_order": "none"}, "notes_on_the_results": {"notes": ["With 2% less and more volume (steps of 0.02 in ln V), and the shape and atoms relaxed, the pressure changes by +1.60 and −1.44 GPa, which is a bulk modulus of 76.0 GPa. Each 1% of volume changes a by 0.27%, b by 0.36% and c by 0.37%.", "The r²SCAN gap changes by +4 meV when squeezed and by −5 meV when stretched, so dE/d ln V is −0.21 eV and dE/dP is 2.8 meV per GPa.", "The gap stays direct, so the least direct gap has nearly the same slope.", "A small strain leads to a lower energy, so the structure may be unstable, and these results are for it with its symmetry kept.", "A slope of under 1 eV in the volume is within the method's error, so even its sign is unsure."]}, "run_times": {"this_property": ["r²SCAN relaxation in a fixed cell, 8 runs (28 atoms, 120 k-points): from 16 s (3 steps) to 30 s (5 steps) on 16 vCPUs (AMD EPYC), summing to 3.1 min.", "r²SCAN single point with band energies, 3 runs (28 atoms, 32 k-points, bands at 38 k-points): 11 to 13 s each on 16 vCPUs (AMD EPYC), summing to 36 s.", "Together these used 59 vCPU-minutes."]}}